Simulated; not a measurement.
{"formula": "Sc8Fe2Pd", "space_group": "C2/m", "property": "Bader charges", "method": {"name": "r²SCAN, with Bader's analysis of the density", "program": "our DFT code", "known_error": "In our tests on over 100 crystals, our DFT code's and VASP's mean charges of an element differed by 0.01 e in the median, and by about 0.3 e at most, in perchlorates, where our DFT code's match a calculation with all the electrons."}, "notes": ["Sites are numbered by element in the order of the structure's list, and are given only where an element's atoms differ by 0.05 e or more.", "A Bader charge is not an oxidation state: in a salt it's usually smaller, and in an alloy it also counts how the atoms share the space.", "Our own script averages the atoms' charges, and gives any maximum of the density on a bond between two like atoms of a non-metal or metalloid to those atoms.", "Electrons between the atoms, as in an electride, count as an atom's unless the density has a maximum there.", "The remaining notes are on the crystal's structure and ground state.", "r²SCAN puts the magnetic metals Cr, Fe and Co too low in energy beside many of their compounds, so one that has been made can seem unstable, most of all where that element is among its competing phases.", "r²SCAN can give a metal moments that are too large, or that the real one lacks, and can choose the wrong order."], "values": {"mean_charges_e": {"Sc": 1.13, "Fe": -3.07, "Pd": -2.92}, "charges_of_unlike_sites_e": {"Sc1": 1.2, "Sc2": 1.19, "Sc3": 1.07}, "mean_basin_volumes_Å3": {"Sc": 15.1, "Fe": 34.9, "Pd": 39.4}}, "structure": {"cell": {"a": 7.975, "b": 11.817, "c": 5.104, "beta": 107.2}, "sites": [["Sc", "4g", 0, 0.2227, 0], ["Sc", "4i", 0.3734, 0, 0.1945], ["Sc", "8j", 0.2025, 0.1308, 0.5981], ["Fe", "4h", 0, 0.312, 0.5], ["Pd", "2a", 0, 0, 0]], "relaxed_in": "r²SCAN", "starting_structure": "a calculated one from the Alexandria database"}, "ground_state": {"method": "r²SCAN", "program": "our DFT code", "energy_above_hull_meV_per_atom": 156, "magnetic_order": "antiferromagnetic"}, "run_times": {"this_property": ["Our DFT code, r²SCAN single point with Bader charges (22 atoms, 300 k-points, spin-polarised): 2.8 min on 16 vCPUs (Intel Xeon)."]}}